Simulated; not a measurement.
{"formula": "MnCoPdAl", "space_group": "F-43m", "property": "Bader charges", "method": {"name": "r²SCAN, with Bader's analysis of the density", "program": "our DFT code", "known_error": "In our tests on over 100 crystals, our DFT code's and VASP's mean charges of an element differed by 0.01 e in the median, and by about 0.3 e at most, in perchlorates, where our DFT code's match a calculation with all the electrons."}, "notes": ["A Bader charge is not an oxidation state: in a salt it's usually smaller, and in an alloy it also counts how the atoms share the space.", "Our own script averages the atoms' charges, and gives any maximum of the density on a bond between two like atoms of a non-metal or metalloid to those atoms.", "Electrons between the atoms, as in an electride, count as an atom's unless the density has a maximum there.", "The remaining notes are on the crystal's structure and ground state.", "r²SCAN puts the magnetic metals Cr, Fe and Co too low in energy beside many of their compounds, so one that has been made can seem unstable, most of all where that element is among its competing phases.", "r²SCAN can give a metal moments that are too large, or that the real one lacks, and can choose the wrong order."], "values": {"mean_charges_e": {"Mn": 0.67, "Co": -0.68, "Pd": -1.74, "Al": 1.75}, "mean_basin_volumes_Å3": {"Mn": 10.8, "Co": 14.8, "Pd": 20.5, "Al": 6.6}}, "structure": {"cell": {"a": 5.95}, "sites": [["Mn", "4a", 0, 0, 0], ["Co", "4c", 0.25, 0.25, 0.25], ["Pd", "4d", 0.75, 0.75, 0.75], ["Al", "4b", 0.5, 0.5, 0.5]], "relaxed_in": "r²SCAN", "starting_structure": "a calculated one from the Open Quantum Materials Database"}, "ground_state": {"method": "r²SCAN", "program": "our DFT code", "energy_above_hull_meV_per_atom": 20, "magnetic_order": "ferromagnetic"}, "run_times": {"this_property": ["Our DFT code, r²SCAN single point with Bader charges (4 atoms, 16×16×16 k-mesh, spin-polarised): 60 s on 4 vCPUs (Intel Xeon)."]}}